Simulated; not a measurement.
{"formula": "Cu7Ge", "space_group": "Fm-3m", "property": "Raman spectrum", "method": {"name": "harmonic modes at Γ, from force constants by perturbation theory in r²SCAN", "program": "The DFT code, with our own scripts for the modes and their symmetries", "known_error": "In our tests on 8 metals, half of 23 measured Raman lines were met within 2.1%, but three were 13 to 15% off."}, "notes": ["The k-points can move a metal's low modes far: in our tests a denser mesh raised one by half in one metal, and made a large imaginary one real in another."], "structure": {"cell": {"a": 7.241}, "sites": [["Cu", "4a", 0, 0, 0], ["Cu", "24d", 0, 0.25, 0.25], ["Ge", "4b", 0.5, 0.5, 0.5]], "relaxed_in": "r²SCAN", "starting_structure": "a calculated one from the Alexandria database"}, "values": {"lines_allowed_by_symmetry": 0, "strongest_line_cm-1": null, "strongest_line_percent_of_area": null, "strongest_line_efficiency_1e-9_per_cm_per_sr": 0, "total_efficiency_1e-9_per_cm_per_sr": 0, "lines": [], "optical_modes_by_where_symmetry_allows_them": {"infrared": "4T1u", "neither Raman nor infrared": "A2u + Eu + 2T2u"}}, "ground_state": {"method": "r²SCAN", "program": "dft", "energy_above_hull_meV_per_atom": 11, "magnetic_order": "none"}, "notes_on_the_results": {"notes": ["There is no first-order Raman line. Weaker scattering by pairs of phonons isn't calculated.", "A separate calculation of its harmonic spectrum, by frozen waves, found no imaginary mode at its own wavevectors."]}, "run_times": {"this_property": ["r²SCAN DFPT Γ-point phonons with their ground state (8 atoms, 1,024 k-points): 14 min on 16 vCPUs (Intel Xeon)."]}}